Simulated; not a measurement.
{"fragment": "NH2N", "formula": "H2N2", "face": "ε-TaN(10-11)", "about": "Part of a network of reactions for the thermal atomic layer deposition of TaN on itself. The slab was cut from the crystal at rev-vdW-DF2's lattice (a = 5.210, c = 2.913 Å), and is 9.2 Å thick, with its lowest 58% of atoms held and N outermost. In rev-vdW-DF2 it had the lowest surface energy of 12 endings with the film's own formula, of 4 low-index faces that aren't polar, each in its smallest cell. In rev-vdW-DF2's tests of this slab with Cl, CO and an adatom, a finer k-mesh than the energies' moved an energy of adsorption by up to 0.02 eV (0.7%), a wider cell (where the site was the same) by 0.006 eV (0.3%), and more held layers by 0.03 eV (1.1%), where the percentages are of those energies' mean size. Vibrations are taken on a rigid slab, so by the reduced mass the stretch of a bond to one of its N, other than H's, can be a quarter or more too low. The film is taken to be this form of the crystal, though it may grow in another, or be amorphous.", "method": "Plane-wave PAW DFT. rev-vdW-DF2 made the structures and vibrations, from starts that learned potentials proposed, and r²SCAN+rVV10, optB88-vdW and RPBE are single points on those structures. optB88-vdW is close kin to rev-vdW-DF2, so their agreement shows little, and RPBE has no dispersion, so it binds large fragments too weakly. A star marks what is adsorbed. Each fragment is alone in its cell on a clean face, where a film that grows is crowded and rough. Energies are electronic, with no zero-point energy unless they say so. The slab is Ta48N48, with its lowest 56 atoms held, in a cell of 1.12 nm² by 25 Å, with a dipole correction. Its k-mesh is 2×2 shifted for structures and 3×3 shifted for energies, which are extrapolated from a Gaussian smearing of 0.2 eV. Each energy had a search for lower electronic states. rev-vdW-DF2's also tested for a magnet, and the other methods have spin only where it found one. Free molecules and solids were relaxed in rev-vdW-DF2 too, in cells and meshes of their own, and each method has one cutoff for them and the slab. Atoms count as bonded within 1.22 times the sum of their covalent radii plus 0.1 Å, and hollows of different stacking aren't told apart. Wavenumbers are with the slab held still, so by the reduced mass the stretch of a bond to one of its atoms is too low, by up to about half where that atom is much the lighter.", "search": "The learned potential PET-MAD relaxed 40 starts, which were made by docking it at random sites. It then tried 16 changes to the lowest. Another learned potential relaxed 96 more starts. DFT relaxed 5 of the proposed structures.", "known_errors": ["Against 9 binding energies of H, O and small molecules on Ru, Rh and Ir, derived from measurements, the mean absolute error was 0.33 eV (29% of the mean size) in rev-vdW-DF2, 0.49 (43%) in r²SCAN+rVV10, 0.33 (29%) in optB88-vdW and 0.29 (25%) in RPBE. In rev-vdW-DF2, all of them were too strong. RPBE's error is mostly that of NH₃ and two alkanes, which it binds too weakly or not at all. In rev-vdW-DF2, 7 differences between them of over 0.2 eV (0.61 on average) were 25% off, and 100% had the right sign. So rev-vdW-DF2 missed our pass mark (0.2 eV and 25%, with differences under 50% off and 85% right in sign). Trends between faces are barely tested. No measured case had a halogen, a precursor or a large ligand, or was on Mo or a compound.", "A random 75 early fragments were searched again, about three times as hard and from another seed. In rev-vdW-DF2 that found a state over 0.1 eV lower (3% of a mean formation energy) in 6 of them, by at most 0.8 eV. The larger ones among them had had about 50 to 65 starts on PET-MAD, where later ones have 112."], "first_starts_that_became_something_else_on_PET-MAD": {"NHN* + H*": 1}, "formation_energy_eV": {"reaction": "2 NH3(g) → NH2N* + 2 H2(g)", "rev-vdW-DF2": -0.48, "r²SCAN+rVV10": -0.47, "optB88-vdW": -0.59, "RPBE": 0.29, "range": "0.88 eV, 192% of their mean size (0.12 eV without RPBE)", "signs": "differ, but only by RPBE's"}, "in_rev-vdW-DF2": {"bonded": "N to 2 Ta; N to 1 Ta", "bonds_to_the_slab_Å": {"N1–Ta(s)": [2.07, 2.19], "N2–Ta(s)": [2.2]}, "own_bonds_Å": {"N1–N2": 1.44, "N2–H3": 1.03, "N2–H4": 1.02}, "bader_charge_e": -0.9, "bader_charges_e": {"N1": -0.92, "N2": -0.76, "H3": 0.4, "H4": 0.39}, "work_function_eV": {"clean": 4.28, "with_it": 3.74}, "d_band_centre_of_the_bonded_atoms_when_clean_eV": 0.88, "largest_move_of_a_slab_atom_Å": 0.2, "wavenumbers_cm-1": "98 223 322 439 493 674 869 1019 1148 1555 3290 3397", "poses_and_their_eV_above_it_on_the_structures_mesh": [["N to 2 Ta; N to 1 Ta", 0.0], ["N to 3 Ta; N to 1 Ta", 0.12], ["N to 2 Ta", 0.28], ["N to 2 Ta", 0.3]], "structure_Å": "N1 0.00 0.00 0.61; N2 -0.18 1.09 1.54; H3 -1.17 1.25 1.77; H4 0.40 1.01 2.38; Ta(s) -1.46 -0.86 -0.78; Ta(s) 0.57 1.68 -0.45"}, "run_times": ["a search for a fragment's poses with the learned potential PET-MAD (100 atoms): 195 s on 16 vCPUs (AMD EPYC).", "relaxations with a learned potential, and not DFT (100 atoms): 19 s on one shared H100.", "rev-vdW-DF2 relaxation of a slab, 6 runs (96 to 100 atoms): 72 to 341 s each on 16 vCPUs (AMD EPYC, Intel Xeon).", "rev-vdW-DF2 single point on a slab, with a search for lower electronic states, 3 runs (96 to 100 atoms): 51 to 1,028 s each on 16 vCPUs (AMD EPYC, Intel Xeon).", "r²SCAN+rVV10 single point on a slab, with a search for lower electronic states, 2 runs (96 to 100 atoms): 423 to 514 s each on 16 vCPUs (Intel Xeon).", "optB88-vdW single point on a slab, with a search for lower electronic states, 2 runs (96 to 100 atoms): 78 to 136 s each on 16 vCPUs (AMD EPYC, Intel Xeon).", "RPBE single point on a slab, with a search for lower electronic states, 2 runs (96 to 100 atoms): 153 to 266 s each on 16 vCPUs (Intel Xeon).", "rev-vdW-DF2 force constants of an adsorbate by finite differences in the DFT code (100 atoms): 640 s on 16 vCPUs (AMD EPYC)."]}